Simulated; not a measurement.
{"formula": "C16H12CdCl2N4O2", "space_group": "C2/c", "property": "surface energy and band edges", "of": {"face": "(1 0 0)", "terminations": ["H, with H at 0.72 Å and C at 0.96 Å beneath it as cut", "Cl, with Cd at 0.75 Å beneath it as cut"]}, "method": {"name": "r²SCAN+rVV10 on a slab, with HSE06 for the band edges that are marked so", "program": "dft", "known_error": "In our tests on ten faces, ionisation energies were on average 0.4 eV off in HSE06 and 0.8 in r²SCAN, and up to 1.1 and 1.7 too low (MgO), and seven faces' affinities 0.3 and 0.4 eV off on average, and up to 0.9 and 1.2; the surface energy is untested."}, "notes": ["The band edges are the crystal's own, and leave out the face's states in the gap, which either side may hold.", "Layers, chains or molecules can stay where the learned potential left them, with forces under the limit, so the outer atoms' moves are unsure.", "The cut breaks 3.1 Cd–N (2.43 Å) bonds per nm², for the two new faces together.", "The slab's two sides differ, so its energy and stress are their means, and any pair of numbers is in the order of the terminations.", "The slab is bare and stoichiometric. A learned potential (PET-OMat) chose its cut and starting positions, from which r²SCAN+rVV10 relaxed it, with its middle held. A reconstruction may have been missed.", "The remaining notes are on the crystal's structure and ground state.", "The gap in r²SCAN+rVV10 is typically 20 to 30% too narrow, by our tests."], "structure": {"cell": {"a": 28.455, "b": 3.719, "c": 17.629, "beta": 122.49}, "sites": [["Cd", "4e", 0, 0.092, 0.25], ["C", "8f", 0.0786, 0.0026, 0.139], ["C", "8f", 0.0959, 0.1109, 0.5833], ["C", "8f", 0.1137, 0.0401, 0.7322], ["C", "8f", 0.1306, 0.0381, 0.3738], ["C", "8f", 0.1483, 0.2699, 0.6185], ["C", "8f", 0.1672, 0.191, 0.7677], ["C", "8f", 0.1838, 0.3077, 0.7101], ["C", "8f", 0.2044, 0.2233, 0.8641], ["O", "8f", 0.2483, 0.1442, 0.0968], ["N", "8f", 0.0956, 0.0672, 0.2877], ["N", "8f", 0.1829, 0.0927, 0.9127], ["H", "8f", 0.0384, 0.1286, 0.1121], ["H", "8f", 0.0685, 0.0762, 0.5113], ["H", "8f", 0.1178, 0.1205, 0.4191], ["H", "8f", 0.1612, 0.3649, 0.5743], ["H", "8f", 0.2079, 0.1085, 0.9826], ["H", "8f", 0.2246, 0.4287, 0.7392], ["Cl", "8f", 0.0314, 0.4151, 0.8721]], "relaxed_in": "r²SCAN+rVV10", "starting_structure": "a measured one from the Crystallography Open Database", "slab": {"atoms": 148, "thickness_A": 24.0, "surface_cell": {"a": 3.72, "b": 17.63, "gamma": 90.0}}}, "values": {"mean_surface_energy_J_per_m2": 0.25, "ionisation_energy_eV": [6.03, 7.77], "electron_affinity_eV": [2.71, 4.45], "ionisation_energy_hse06_eV": [6.38, 8.13], "electron_affinity_hse06_eV": [2.32, 4.07], "filled_surface_states_above_valence_top_eV": 0.15, "mean_tensile_surface_stress_averaged_over_directions_N_per_m": 0.2, "outer_atoms_move_out_from_slab_middle_A": [{"H": 0.05}, {"Cl": 0.23}]}, "ground_state": {"method": "r²SCAN+rVV10", "program": "dft", "energy_above_hull_meV_per_atom": 180, "magnetic_order": "none"}, "run_times": {"this_property": ["The learned potential PET-OMat, first guess at the structure, which DFT may not use (74 atoms): 55 s on 4 vCPUs (AMD EPYC).", "The learned potential PET-OMat, screening and relaxations of candidate slabs, 4 runs: from 4.0 min (at most 128 atoms, 1 face) to 16 min (at most 200 atoms, 6 faces) on 16 vCPUs, summing to 31 min.", "r²SCAN+rVV10 relaxation in a fixed cell, 6 runs (cell with vacuum): from 28 s (74 atoms, 10 k-points, 9 steps) to 4.1 min (222 atoms, 5 k-points, 7 steps) on 16 vCPUs, summing to 7.8 min.", "r²SCAN+rVV10 single point, 13 runs: from 8 s (74 atoms, 4 k-points, cell with vacuum) to 73 s (222 atoms, 6 k-points, cell with vacuum) on 16 vCPUs, summing to 6.7 min.", "r²SCAN+rVV10 single point with band energies, 4 runs: from 7 s (74 atoms, 12 k-points, bands at 1 k-point) to 2.2 min (222 atoms, 6 k-points, bands at 15 k-points, cell with vacuum) on 16 vCPUs (AMD EPYC), summing to 4.5 min.", "HSE06 single point with band energies (74 atoms, 12 k-points, bands at 2 k-points): 39 s on 32 vCPUs (Intel Xeon).", "HSE06 single point, 3 runs (4 k-points, cell with vacuum): from 44 s (74 atoms) to 4.6 min (148 atoms) on 16 vCPUs, summing to 6.1 min.", "Together these used 15 vCPU-hours.", "These runs were for 3 cuts of its faces together."]}}